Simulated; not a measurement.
{"formula": "NaInF4", "space_group": "P3_1", "property": "refractive index and optical absorption", "method": {"name": "r²SCAN by independent particles, moved to HSE06's gap, without excitons, local fields, phonons or spin–orbit coupling", "program": "dft", "known_error": "In our tests on 54 crystals with direct gaps over 1.2 eV, it missed the refractive index measured below the gap by 3% on average, while Abbe numbers were about a quarter too high, and absorption near the edge was often only half the measured."}, "notes": ["The onsets rest on HSE06's gap, which is too narrow in such halides, and leave out excitons, which lower a real edge and so take back part of that error. In our tests on five, that gap lay from 1.5 eV under the measured edge of absorption to 0.3 above it.", "The remaining notes are on the crystal's structure and ground state.", "The gap of a halide in r²SCAN is typically 25 to 35% too narrow, by our tests."], "values": {"refractive_index_at_long_wavelengths": 1.45, "electronic_permittivity": 2.11, "refractive_index_at_589_nm": 1.46, "refractive_index_at_589_nm_by_polarisation": {"across c": 1.47, "along c": 1.45}, "birefringence_at_long_wavelengths": 0.011, "birefringence_at_589_nm": 0.012, "abbe_number": 77, "onset_of_direct_absorption_at_1_per_μm_eV": 6.82, "onset_above_band_gap_eV": 0.26, "onset_of_direct_absorption_at_10_per_μm_eV": 7.46, "direct_absorption_at_589_nm_per_μm": 0, "efficiency_of_an_ideal_solar_cell_0.5_μm_thick_by_direct_absorption_percent": 0.0}, "structure": {"cell": {"a": 7.603, "c": 9.371}, "sites": [["Na", "3a", 0.0058, 0.1721, 0], ["Na", "3a", 0.1644, 0.5001, 0.6971], ["In", "3a", 0.0329, 0.6914, 0.0235], ["In", "3a", 0.5017, 0.1518, 0.0297], ["F", "3a", 0.0087, 0.2315, 0.2464], ["F", "3a", 0.1511, 0.4717, 0.451], ["F", "3a", 0.1688, 0.5305, 0.9433], ["F", "3a", 0.1783, 0.0392, 0.4139], ["F", "3a", 0.3353, 0.2553, 0.1465], ["F", "3a", 0.3657, 0.3598, 0.5958], ["F", "3a", 0.5211, 0.3941, 0.9068], ["F", "3a", 0.5774, 0.1923, 0.7183]], "relaxed_in": "r²SCAN", "starting_structure": "a calculated one from the Materials Cloud three-dimensional crystals database, as copied in the data set Massive Atomic Diversity"}, "ground_state": {"method": "r²SCAN", "program": "dft", "energy_above_hull_meV_per_atom": 0, "magnetic_order": "none"}, "notes_on_the_results": {"notes": ["Every transition is moved up by 1.41 eV, which makes the least direct gap 6.56 eV, as in HSE06. That is also its band gap.", "The transition across r²SCAN's least direct gap, at Γ, is weak: its Kane energy 2|p|²/m is 0.02 eV, as a mean over polarisations (0.00 across c and 0.07 along c). The first transition at that point whose mean Kane energy is 1 eV or more lies 0.55 eV higher.", "The polarisations' onsets lie close together: their spread, from where one reaches 1 per μm to where all do, is 0.01 eV.", "Up to 14 eV, the mean ε₂, smoothed by 0.1 eV, has peaks of 1.0 at 10.1 eV and 1.4 at 12.9 eV."]}, "run_times": {"this_property": ["HSE06 single point with band energies (36 atoms, 18 k-points, bands at 2 k-points): 66 s on 16 vCPUs (AMD EPYC).", "r²SCAN single point with independent-particle optics (36 atoms, 36 k-points, 253 bands, k·p interpolation between the k-points): 2.0 min on 4 vCPUs (AMD EPYC).", "r²SCAN single point with independent-particle optics (36 atoms, 36 k-points, 1 k-point for the optics, 66 empty bands): 62 s on 4 vCPUs (AMD EPYC).", "Together these used 30 vCPU-minutes."]}}